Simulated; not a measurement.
{"property": "capture of carriers at a defect's level", "host": "4H-SiC", "formula": "SiC", "space_group": "P6_3mc", "defect": "a vacancy of Si next to an interstitial F", "symbol": "v_Si–F_i", "level": "(0/-1)", "lies_on": "the hexagonal site of Si", "series": ["Capture at the levels of v_Si–F_i in 4H-SiC", "Capture at the (0/-1) level of v_Si in 4H-SiC, alone and with a neighbouring defect", "Capture at the (0/-1) level of F_i in 4H-SiC, alone and with a neighbouring defect"], "method": "Every value is calculated by DFT, and not measured, in our plane-wave PAW DFT code. Each is under its method's name: the screened hybrid HSE06; DD-r²SCAN, which is r²SCAN with a share of 1/ε∞ = 0.151 of unscreened exact exchange; the middle-range hybrid HISS; or plain r²SCAN, whose gap is too narrow. The cell has 160 sites, on r²SCAN's lattice, with a shifted 2×2×2 k-mesh and smooth cutoffs centred on 510 eV (HSE06 and HISS) and 570 eV (DD-r²SCAN and r²SCAN). Each charge's start came from a search of many sites, shapes and spins in r²SCAN and HSE06, on an earlier build. HSE06 relaxed those starts. To find two states that a downhill path joins, one charge's structure is then given the other charge and relaxed. Each method relaxed both states at those spins, and followed each along the line through the minima, with closed shells kept unpolarised. Lower electronic states were searched for at both minima's structures, and not at the other points. The points take a looser SCF tolerance than the default, which moved a test's energy by under 0.2 meV. Where the carrier leaves its orbital on the defect, the difference of the two curves is extended as a straight line. Levels have Kumagai and Oba's correction (Phys. Rev. B 89, 195205), and count from that method's own band edges. The ions beyond the cell are added, as a second vibration that a point charge displaces, to the relaxation energies, Huang–Rhys factors, light, barriers and cross-sections. Cross-sections follow Alkauskas, Yan and Van de Walle (Phys. Rev. B 90, 075202), on each method's anharmonic curves. All take HSE06's electron–phonon coupling with the bands within 26 meV of the edge, uncorrected for the cell's charge, and a point charge's Sommerfeld factor at HSE06's harmonic mean mass. That analysis is by our own code. There is no spin–orbit coupling, dispersion term, vibrational entropy or narrowing of the gap by vibrations.", "lab_check": {"result": "This kind missed most of the marks that were set before it was compared with measurements. Only its levels passed. The figures are HSE06's, mostly for Si, Ge and GaN, and no gate oxide or silicon nitride was checked.", "levels": "Passed in HSE06 and DD-r²SCAN, and missed in the other two. 55 of 57 were found, and missed by 0.13 eV on average (10% of the gap), and by up to 0.67. DD-r²SCAN's missed by 0.13, HISS's by 0.18 and r²SCAN's by 0.28. Differences within a host missed by 0.14 eV, which is 90% of their mean size, though those over 0.2 eV had the right sign in 93% of pairs. The only three in oxides (Ga₂O₃ and ZnO) were all about 0.4 eV too shallow (34 to 71% of their depth). HSE06's gaps of GaN and AlN are 8% too narrow, and the other hybrids' 5 to 16% too wide. Oxides' gaps may be further off.", "relaxation_energies": "Missed. 20 were too large by 0.17 eV on average (53% of the measured mean), as an offset and not a factor, and the other hybrids' were larger still. In GaN about 0.07 eV of that comes from how the measured ones are defined. Changes within a host were good to 28%, and those over 0.1 eV had the right sign in 96% of pairs. Ten phonon energies were 37% too low, largely as they leave out the ions beyond the cell.", "light": "Missed. All 16 energies were too low, by 0.45 eV on average (17%; DD-r²SCAN's missed by 12% and HISS's by 11%) and by up to 1.3 in ZnO, though changes over 0.2 eV within a host all had the right sign. Ten widths in GaN were within 11% on average, but their order was unreliable.", "cross_sections": "Missed badly. 30 of 44 got a value. The 16 that release under three times their relaxation energy were off by a median factor of 10, and by up to 10⁵. The other 14 were off by a median factor of about 6,000, and by up to 10¹⁰ or more, nearly all too low, as were all 7 at attractive centres.", "barriers": "Missed. The cross-sections' own had a value for only 11, which missed by 0.02 eV on average, or as much as their size. Of the 16 classical barriers on the curves, 8 were under 0.1 eV, and the rest were 0.12 to 2.3 eV. So a high barrier or a small cross-section here doesn't show that the real capture is slow."}, "known_error": "A random sample, of 69 levels of 25 defects, was repeated in HSE06 in a cell about twice as large, at one k-point. In gaps over 2 eV the levels moved by 0.3% of the gap on average, the relaxation energies by 1.5% of their mean and the barriers by 5% of theirs. In narrower gaps those were 1.3%, 7% and 27%, the last mostly in a few cases. Cross-sections typically moved under twofold, but at worst by over 10⁵ (in Ge). By the later, fuller set of those repeats, about one in nine distances between the minima, and one in seven Huang–Rhys factors, moved by 10% or more. Searching 26 crossings in all coordinates changed their barriers by about 20% of their mean, and lowered 5 by over 0.1 eV. In a small cell, VASP's HSE06 repeated 172 sums of the two relaxation energies to 0.3% of their mean in the wider gaps, and to 0.5% in the narrower. In one more it ended in another electronic state, and was 55% higher. A barrier that rests on an extended curve is rough. Searching 61 defects again, with three times the random moves, found a lower state at 7 of their 183 stable charges (4%).", "definitions": "Q is the mass-weighted distance along the straight line from the higher charge's minimum (x = 0) to the lower's (x = 1). A charge's relaxation energy is its energy at the other's structure above its own minimum. Its phonon energy is from the cell's curvature along Q about that minimum, and its Huang–Rhys factor counts the phonons in its relaxation. A barrier on the curves is the least classical energy at which the two states meet, with the carrier at its band's edge. Tunnelling or a crossing off the line can make a real activation energy far lower, and a repulsive centre's field adds to it. Marcus's is (released − λ)²/4λ, for the mean relaxation energy λ, where the two are within twofold. A capture is inverted if it releases more than the final charge's relaxation energy. Light's energies are vertical ones, between the level and that band's edge. They're given where they lie in the gap and both charges keep the carrier on the defect, and don't show that it glows. A width is at half height, for a Gaussian. It takes one vibration along the line for all those in the cell, and so is narrower than they would give wherever soft and stiff ones both take part. A cross-section is for direct capture by many phonons alone, into one final structure, and is the coefficient over √(3kT/m), with the density-of-states mass. It leaves out capture through excited or hydrogen-like states, other vibrations, Auger capture and light, so a real one can be far larger. The carrier is taken to be in its band, though many oxides trap holes by themselves. A host's atom between the sites, with an empty site beside it, has sometimes just swung aside by about 1 Å, with its bonds whole. A small v is a vacancy.", "notes_with_values_in_HSE06_unless_they_name_another_method": ["Some of these results are doubtful; see the notes after them."], "band_gap_eV": {"HSE06": 3.14, "DD-r²SCAN": 3.5, "HISS": 3.68, "r²SCAN": 2.61}, "level_above_valence_band_eV": {"HSE06": 1.87, "DD-r²SCAN": 2.08, "HISS": 2.34, "r²SCAN": 1.44}, "distance_between_the_minima_u½Å": {"HSE06": 1.09, "DD-r²SCAN": 1.31, "HISS": 1.47, "r²SCAN": 0.62}, "longest_move_of_an_atom_Å": {"HSE06": 0.18, "DD-r²SCAN": 0.23, "HISS": 0.26, "r²SCAN": 0.06}, "part_of_each_relaxation_energy_from_ions_beyond_the_cell_eV": 0.09, "states": [{"charge": 0, "net_spin_μB": 1, "structure_in_HSE06": "One F lies 0.63 Å from a 4-fold site of Si, with 1 C at 1.43 Å.", "relaxation_energy_eV": {"HSE06": 0.35, "DD-r²SCAN": 0.43, "HISS": 0.54, "r²SCAN": 0.24}, "phonon_energy_meV": {"HSE06": 43, "DD-r²SCAN": 42, "HISS": 43, "r²SCAN": 57}, "Huang_Rhys_factor": {"HSE06": 6.7, "DD-r²SCAN": 9.0, "HISS": 11.0, "r²SCAN": 3.4}}, {"charge": -1, "net_spin_μB": 2, "structure_in_HSE06": "One F lies 0.70 Å from a 4-fold site of Si, with 1 C at 1.42 Å.", "relaxation_energy_eV": {"r²SCAN": 0.23}, "phonon_energy_meV": {"HSE06": 36, "DD-r²SCAN": 36, "HISS": 39, "r²SCAN": 56}, "Huang_Rhys_factor": {"HSE06": 5.3, "DD-r²SCAN": 6.2, "HISS": 8.2, "r²SCAN": 3.3}}], "electron_capture": {"reaction": "v_Si–F_i(0) + e⁻ → v_Si–F_i(-1)", "centre": "neutral", "energy_released_eV": {"HSE06": 1.27, "DD-r²SCAN": 1.42, "HISS": 1.34, "r²SCAN": 1.16}, "barrier_rests_on_an_extended_curve_in": "HSE06, DD-r²SCAN and HISS", "barrier_on_the_curves_eV": {"HSE06": "0.6 to 1.2, by whether the extension is straight or follows the carrier's eigenvalue, whose 0.6 is usually the nearer", "DD-r²SCAN": "0.6 to 1.4, by whether the extension is straight or follows the carrier's eigenvalue", "HISS": "0.1 to 0.7, by whether the extension is straight or follows the carrier's eigenvalue"}, "Marcus's_barrier_eV": {"HSE06": 0.78, "DD-r²SCAN": 0.79, "HISS": 0.41, "r²SCAN": 0.91}, "emitted_light_eV": {"HSE06": 1.01, "DD-r²SCAN": 1.14, "HISS": 0.95, "r²SCAN": 0.93}, "its_width_at_0_K_eV": {"r²SCAN": 0.32}, "absorbed_light_that_frees_the_carrier_eV": {"HSE06": 1.61, "DD-r²SCAN": 1.85, "HISS": 1.88, "r²SCAN": 1.4}, "no_cross_section": "No usable electron–phonon coupling was obtained."}, "hole_capture": {"reaction": "v_Si–F_i(-1) + h⁺ → v_Si–F_i(0)", "centre": "attractive", "energy_released_eV": {"HSE06": 1.87, "DD-r²SCAN": 2.08, "HISS": 2.34, "r²SCAN": 1.44}, "barrier_rests_on_an_extended_curve_in": "HSE06 and DD-r²SCAN", "Marcus's_barrier_eV": {"HSE06": 2.06, "DD-r²SCAN": 2.08, "HISS": 1.91, "r²SCAN": 1.54}, "emitted_light_eV": {"HSE06": 1.53, "DD-r²SCAN": 1.65, "HISS": 1.8, "r²SCAN": 1.21}, "its_width_at_0_K_eV": {"HSE06": 0.36, "DD-r²SCAN": 0.38, "HISS": 0.41, "r²SCAN": 0.33}, "absorbed_light_that_frees_the_carrier_eV": {"HSE06": 2.13, "DD-r²SCAN": 2.37, "HISS": 2.73, "r²SCAN": 1.68}, "no_cross_section": "No usable electron–phonon coupling was obtained."}, "agreement_between_methods": {"the_level_lies": {"in the gap's upper half": "HSE06, DD-r²SCAN, HISS and r²SCAN"}, "the_electron's_capture_is": {"inverted": "HSE06, DD-r²SCAN, HISS and r²SCAN"}, "the_hole's_capture_is": {"inverted": "HSE06, DD-r²SCAN, HISS and r²SCAN"}, "range_of_λ_among_the_hybrids_as_percent_of_its_mean": 43}, "atoms_in_HSE06": {"orbital_that_takes_the_carrier": "By Löwdin's projections at x = 0.5 and one k-point, which can make like atoms differ, it has 73% on C3 (mostly p), and 4% on the half of the atoms that is furthest from the defect.", "bonds_and_near_distances_that_change_most_Å_from_0_to_-1": ["C3–Si3 1.835 → 1.797", "C3–Si2 1.835 → 1.797", "Si1–C3 1.844 → 1.808", "Si1–C4 1.893 → 1.912", "Si3–C5 1.898 → 1.917", "Si2–C6 1.899 → 1.917"], "columns": "atom | place at x = 0, in Å from the defect's middle | move to x = 1, in Å | moments at x = 0 and 1, in μB | Bader charges likewise", "nearest_atoms": ["F1 | 0.00 0.00 0.00 | 0.00 0.01 -0.18 | 0.04 0.08 | -0.68 -0.68", "C2 | -1.77 1.62 -0.50 | 0.01 0.00 0.01 | 0.57 0.52 | -2.23 -2.30", "C3 | 0.00 0.61 2.38 | 0.00 0.00 -0.09 | -0.55 0.22 | -2.22 -2.59", "Si1 | 0.00 -1.20 2.75 | 0.00 0.06 -0.02 | -0.05 0.02 | 2.88 2.87", "Si2 | -1.56 1.50 2.74 | 0.05 -0.02 -0.02 | -0.05 0.02 | 2.88 2.88", "Si3 | 1.56 1.50 2.74 | -0.05 -0.03 -0.02 | -0.05 0.02 | 2.88 2.88", "C4 | 0.00 -1.19 4.64 | 0.00 0.00 0.00 | -0.03 0.01 | -2.85 -2.86"]}, "curves_in_HSE06": {"columns": "x | Q in u½Å | the cell's energy in eV above its own minimum, of v_Si–F_i(0) | of v_Si–F_i(-1). Brackets mark a point that the curve leaves out, as one charge's electrons are changing their state there or before it, and a dash one that wasn't obtained.", "points": ["-3.09 | -3.36 | 2.586 | (3.356)", "-2.27 | -2.46 | 1.397 | (2.031)", "-1.49 | -1.62 | 0.603 | (1.109)", "-0.73 | -0.79 | 0.143 | (0.503)", "0.00 | 0.00 | 0.000 | (0.165)", "0.25 | 0.27 | 0.016 | 0.094", "0.50 | 0.54 | 0.065 | 0.043", "0.75 | 0.82 | 0.146 | 0.011", "1.00 | 1.09 | 0.259 | 0.000", "1.90 | 2.06 | 0.910 | 0.163", "2.70 | 2.93 | 1.790 | 0.622", "3.49 | 3.80 | (2.909) | 1.413", "4.32 | 4.69 | (4.287) | 2.610"]}, "host_crystal": {"primitive_cell_Å": ["3.0779 0.0000 0.0000", "-1.5390 2.6655 0.0000", "0.0000 0.0000 10.0772"], "supercell_matrix": [[0, 4, 0], [2, -1, -1], [-5, -2, 0]], "nearest_image_Å": 12.3, "means_over_directions_in_r²SCAN": {"optical_permittivity": 6.64, "static_permittivity": 10.0, "mean_longitudinal_optical_phonon_meV": 121}, "masses_of_one_band_and_valley_in_HSE06": {"electron": {"density_of_states": 0.35, "harmonic_mean": 0.34}, "hole": {"density_of_states": 1.6, "harmonic_mean": 0.68}}}, "notes_on_the_results": {"notes_with_values_in_HSE06_unless_they_name_another_method": ["In the search for starts v_Si–F_i(0) had another spin within 0.1 eV, so its spin is undecided.", "v_Si–F_i(0) has opposed moments, and may be a broken-symmetry stand-in for its true spin state.", "In the search for starts v_Si–F_i(-1) had another spin within 0.1 eV, so its spin is undecided.", "In HSE06, DD-r²SCAN and HISS v_Si–F_i(-1) changes its electronic state on the way to the conduction band, probably as its remaining hole hops to the carrier's atom. Its curve is extended from before that change."]}, "run_times": ["HSE06 relaxation and search for lower electronic states in our DFT code, 3 runs (160 atoms): 28 to 43 s each on one H100.", "HSE06 in our DFT code: both charges' relaxations, the points of both curves, and the searches for lower electronic states (160 atoms): 282 s on one H100.", "HSE06 relaxation of the perfect supercell, and band edges in the primitive cell, in our DFT code (160 atoms): 17 s on one H200.", "HSE06 electron–phonon couplings with the band edges in our DFT code (160 atoms): 202 s on one H100.", "DD-r²SCAN in our DFT code: both charges' relaxations, the points of both curves, and the searches for lower electronic states (160 atoms): 376 s on one H100.", "DD-r²SCAN relaxation of the perfect supercell, and band edges in the primitive cell, in our DFT code (160 atoms): 17 s on one H200.", "HISS in our DFT code: both charges' relaxations, the points of both curves, and the searches for lower electronic states (160 atoms): 339 s on one H100.", "HISS relaxation of the perfect supercell, and band edges in the primitive cell, in our DFT code (160 atoms): 24 s on one H200.", "r²SCAN in our DFT code: both charges' relaxations, the points of both curves, and the searches for lower electronic states (160 atoms): 2,296 s on 32 vCPUs (Intel Xeon).", "r²SCAN relaxation of the perfect supercell, and band edges in the primitive cell, in our DFT code (160 atoms): 28 s on 32 vCPUs (AMD EPYC)."]}